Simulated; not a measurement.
{"formula": "BaZnGaF7", "space_group": "P2_1/c", "property": "point defect", "of": {"defect": "Zn on Ba's site"}, "method": {"name": "r²SCAN supercell at one k-point, searched from several starting structures in PBEsol, corrected for its size, and set against HSE06's band edges", "program": "VASP 6.6.1, with our DFT code for the band edges and the permittivity, and pydefect 0.10.1 for the correction"}, "notes": ["Charges from +2 to −2 were calculated, in a supercell of 80 atoms whose images lie 10.1 Å apart. There, at one mean-value k-point, away from Γ, VASP relaxed 17 defect structures with PBEsol, and then, with r²SCAN, the best at each charge that the defect held. A relaxation stops, often at its first step in the second functional, once it is predicted to gain under 4 meV more in the first or 8 meV in the second, and that gain is counted. One that runs out of steps may have up to 50 meV left. The size correction (after Kumagai and Oba) uses a static permittivity of 8.1 to 10.3 by axis.", "An electron that might trap itself beside it wasn't sought. Only the nearest neighbours are listed, so longer bonds may be left out.", "The remaining notes are on the crystal's structure and ground state.", "The gap of a halide in r²SCAN is typically 25 to 35% too narrow, by our tests."], "caution": "Some of these results are doubtful; see the notes after them.", "structure": {"cell": {"a": 5.381, "b": 10.792, "c": 9.053, "beta": 94.91}, "sites": [["Ba", "4e", 0.2221, 0.1682, 0.0406], ["Zn", "4e", 0.1825, 0.5631, 0.1145], ["Ga", "4e", 0.31, 0.6204, 0.7388], ["F", "4e", 0.0152, 0.5209, 0.7254], ["F", "4e", 0.1106, 0.7329, 0.2096], ["F", "4e", 0.1509, 0.095, 0.5018], ["F", "4e", 0.2886, 0.5919, 0.5304], ["F", "4e", 0.3327, 0.6511, 0.9431], ["F", "4e", 0.4007, 0.2112, 0.7798], ["F", "4e", 0.4997, 0.5294, 0.2376]], "relaxed_in": "r²SCAN", "starting_structure": "a measured one from the Crystallography Open Database"}, "values": {"stable_charges": null, "transition_levels": null, "formation_energy_with_fermi_level_at_valence_band_top_eV": null, "formation_energy_with_fermi_level_in_mid_gap_eV": null}, "ground_state": {"method": "r²SCAN", "program": "our DFT code", "energy_above_hull_meV_per_atom": 0, "magnetic_order": "none"}, "notes_on_the_results": {"notes": ["The band edges are HSE06's, by our DFT code, 7.4 eV apart. Aligned by the mean electrostatic potential, HSE06's valence-band top lies 1.32 eV below r²SCAN's, and its conduction-band bottom 0.46 eV above r²SCAN's, whose gap is 5.62 eV with the supercell's settings. Unless it is said below, a deep level stays put while those edges move, so its depth changes by that edge's shift.", "The defect's levels aren't settled, since at a charge of +2 a run didn't finish or didn't settle.", "The study goes on without counting those runs of the defect, so none of the numbers below is settled. That leaves no calculated state at a charge of +2, though one there may be stable. It may lie far lower, so any formation energy below may be far too high, and any charge beyond those that were calculated is a guess. As the Fermi level rises through the gap, the defect's charge goes from +1 to 0, then −1, then −2. (+1/0) lies 1.72 eV above the valence-band top and 5.68 eV below the conduction-band bottom: its hole traps itself on a single Zn (one with 6 F neighbours). That comes from the closed shell's own orbital, counted from the band edge, which avoids the self-interaction that spreads such a carrier. This level moves with that edge, so HSE06's shift is no part of its depth. This study doesn't try the perfect crystal, which may trap a hole as deeply by itself. (0/−1) lies 6.15 eV above the valence-band top and 1.25 eV below the conduction-band bottom. (−1/−2) lies 6.55 eV above the valence-band top and 0.85 eV below the conduction-band bottom.", "At a charge of 0, it has 5 F at 1.96 to 2.07 Å, where Ba had 12 F at 2.60 to 3.08 Å (of which 7 F are now 3.24 to 4.24 Å away), and lies 1.3 Å off the site. At a charge of −1, with one unpaired electron and 72% of the atoms' spin on one Zn, it has 6 F at 2.09 to 3.11 Å, where Ba had 12 F at 2.60 to 3.08 Å (of which 6 F are now 3.11 to 3.73 Å away), and lies 0.7 Å off the site. At a charge of −2, it has 11 F at 2.61 to 3.24 Å, where Ba had 12 F at 2.60 to 3.08 Å (of which 1 F is now 3.19 Å away). At a charge of +1 the defect has the trapped hole. 58% of its orbital is on one Zn, with 33% in all on three F nearby. The Zn's 6 bonds to F, of 1.95 to 2.20 Å, shorten by between 0.03 and 0.18 Å.", "Formation energy, not settled: 1.18 eV with the Fermi level in mid-gap (−0.54 eV at the valence-band top and −0.93 eV at the conduction-band bottom), under the conditions of growth that favour the defect most, with chemical potentials, counted from the elements at 0 K, of −0.03 eV for Zn and −5.39 eV for Ba, in equilibrium with solid ZnF₂ from the Materials Project and solid GaF₃ from the Materials Project. Under the conditions that favour it least, it costs 0.43 eV more. Where the energy is below zero, the defect would form until it had moved the Fermi level.", "At a charge of +1 the defect can capture an electron from the conduction-band bottom, which frees 5.68 eV. Its luminescence isn't settled, since its levels aren't, so these numbers are only for information. The atoms then move, by 3.1 amu^½ Å in mass-weighted distance, and give 1.68 eV to phonons, so the emission peaks at 4.00 eV. Of that relaxation, 0.53 eV is the correction for the cell's size, mostly for the ions' polarisation beyond it. The motion and its forces are only those within the cell. By the forces that set off that motion, the phonons' mean energy is 62 meV, and so the Huang–Rhys factor is 27. That makes the band 0.76 eV wide at half its height in the cold, and 0.83 eV at 300 K. The two states' parabolas cross 2.4 eV up, which is the classical barrier to capture without light. Any error in HSE06's gap passes into these energies.", "At a charge of +2 at least one starting structure didn't settle, or rearranged the whole cell, and is left out."], "on_the_method": {"known_error": "This sort of defect wasn't checked systematically, but donors' levels deeper than 0.1 eV were 0.4 eV from measured ones on average, and anion vacancies' 0.6 eV; formation energies were 0.5 eV off for Schottky and Frenkel pairs, nearly all in halides, and a like calculation of neutral oxygen vacancies was 0.8 eV off."}}, "run_times": {"this_property": ["Our DFT code, r²SCAN single point (40 atoms, 24 k-points): 7 s on 16 vCPUs (AMD EPYC 9R45).", "Our DFT code, HSE06 single point with band energies (40 atoms, 12 k-points, bands at 1 k-point): 6.2 min on 16 vCPUs (Intel Xeon).", "Our DFT code, r²SCAN single point with band energies (40 atoms, 40 k-points, bands at 4 k-points): 14 s on 16 vCPUs (AMD EPYC).", "Our DFT code, r²SCAN DFPT Γ-point phonons, permittivity and Born charges with their ground state (40 atoms, 24 k-points, further k-points of its own for the field's response): 2.0 min on 16 vCPUs (AMD EPYC).", "pydefect, finite-size charge corrections, 20 runs: 2 to 4 s each on 4 vCPUs, summing to 48 s.", "Its runs, timed or not, include those on the perfect crystal, and any on an element, but not those behind its hull of competing phases."]}}